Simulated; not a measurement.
{"formula": "MgZnSeS", "space_group": "R3m", "property": "self-trapping of a carrier as a small polaron", "of": {"carrier": "hole"}, "method": {"name": "r²SCAN supercell at one k-point, searched from several distortions in PBEsol, with the carrier's self-interaction avoided by taking its energy from an orbital of the distorted, neutral cell and its forces from a run with a twentieth of it, and corrected for the cell's size", "program": "VASP 6.6.1, with our DFT code for the permittivities, and pydefect 0.10.1 for the correction", "known_error": "In 34 cases in oxides and halides, of which only three were free holes, it agreed with measurement on whether a carrier traps itself."}, "notes": ["A starting distortion around a single atom was calculated for Se and S, and for no other element. The valence-band top is mixed with Zn's 3d levels, which r²SCAN puts too high. That favours a free hole, so a hole that would trap itself may have been missed.", "The remaining notes are on the crystal's structure and ground state.", "The gap in r²SCAN is typically 20 to 30% too narrow, by our tests."], "values": {"trapping_energy_eV": 0.0}, "structure": {"cell": {"a": 4.011, "c": 19.619}, "sites": [["Mg", "3a", 0, 0, 0], ["Zn", "3a", 0, 0, 0.4923], ["Se", "3a", 0, 0, 0.8683], ["S", "3a", 0, 0, 0.3731]], "relaxed_in": "r²SCAN", "starting_structure": "a calculated one from the Alexandria database"}, "ground_state": {"method": "r²SCAN", "program": "our DFT code", "energy_above_hull_meV_per_atom": 26, "magnetic_order": "none"}, "notes_on_the_results": {"notes": ["The supercell has 48 atoms, and its images lie 10.6 Å apart. In that cell, at one mean-value k-point, away from Γ, VASP relaxed four starting distortions with PBEsol, in which none bound the hole, and then the likeliest that hadn't stayed localised with r²SCAN. In r²SCAN, at that k-point, the undistorted cell's highest filled orbital is 69% on Se, 20% on Zn and 11% on S, counting only what lies within spheres about the atoms.", "No self-trapped hole was found. Held on a pair of S that were 4.01 Å apart, it costs 1.0 eV more than a free one in PBEsol. From the likeliest other starting structure it spread too far to count as localised in both functionals, even when the forces that it exerts on the atoms were artificially increased. So the trapping energy is given as 0. A large polaron, wider than the cell, isn't ruled out."]}, "run_times": {"this_property": ["Our DFT code, r²SCAN single point (4 atoms, 108 k-points): 4 s on 4 vCPUs (AMD EPYC).", "Our DFT code, r²SCAN DFPT Γ-point phonons, permittivity and Born charges with their ground state (4 atoms, 196 k-points, further k-points of its own for the field's response): 27 s on 4 vCPUs (AMD EPYC).", "pydefect, finite-size charge corrections, 2 runs: 3 s each on 4 vCPUs (AMD EPYC)."]}}